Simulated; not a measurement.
{"formula": "Cs2GaH3P4O14", "space_group": "P2_1/c", "property": "effective masses", "method": {"name": "r²SCAN without spin–orbit coupling or phonons, as the bare bands' conductivity masses, averaged over each edge's carriers at 300 K", "program": "The DFT code and BoltzTraP2 26.3.1", "known_error": "We have no test on bands as narrow as its holes', whose masses depend strongly on the functional, and whose real carriers often hop as small polarons, while in our tests the electrons' masses of 12 semiconductors were 8% off HSE06's."}, "notes": ["A carrier's mass is the harmonic mean over directions.", "The distance to the next band is the least at one k-point, among the states within 0.1 eV of the edge.", "A density-of-states mass gives the effective density of states at 300 K, and can lie under the conductivity mass where a band isn't parabolic.", "The remaining notes are on the crystal's structure and ground state.", "The gap in r²SCAN is typically 20 to 30% too narrow, by our tests."], "structure": {"cell": {"a": 5.089, "b": 7.975, "c": 17, "beta": 100.11}, "sites": [["Cs", "4e", 0.0208, 0.0938, 0.6357], ["Ga", "2a", 0, 0, 0], ["H", "2d", 0.5, 0, 0.5], ["H", "4e", 0.3443, 0.6866, 0.232], ["P", "4e", 0.3363, 0.5672, 0.6746], ["P", "4e", 0.4683, 0.224, 0.958], ["O", "4e", 0.1254, 0.0212, 0.1159], ["O", "4e", 0.2085, 0.7275, 0.7064], ["O", "4e", 0.2, 0.2055, 0.9841], ["O", "4e", 0.3033, 0.6409, 0.4864], ["O", "4e", 0.4381, 0.1395, 0.8714], ["O", "4e", 0.4738, 0.5899, 0.0545], ["O", "4e", 0.4725, 0.0373, 0.2424]], "relaxed_in": "r²SCAN", "starting_structure": "a calculated one from the Materials Project"}, "values": {"electron_mass_mₑ": 0.51, "electron_masses_by_direction_mₑ": {"at 2° from the normal to the bc plane": 0.47, "along b": 0.53, "at 2° from c": 0.55}, "electron_density_of_states_mass_mₑ": 0.51, "effective_density_of_conduction_states_at_300_K_per_cm3": 9.1e+18, "conduction_bottom_at": "Γ", "distance_to_the_next_conduction_band_eV": 0.35, "hole_mass_mₑ": 11, "hole_masses_by_direction_mₑ": {"along b": 6.7, "at 23° from [101]": 13, "at 30° from a": 25}, "hole_density_of_states_mass_mₑ": 8.2, "effective_density_of_valence_states_at_300_K_per_cm3": 5.9e+20, "valence_top_at": "Γ", "distance_to_the_next_valence_band_eV": 0.0}, "ground_state": {"method": "r²SCAN", "program": "dft", "energy_above_hull_meV_per_atom": 0, "magnetic_order": "none"}, "run_times": {"this_property": ["r²SCAN single point with band energies, 6 runs (48 atoms, 16 k-points): from 19 s (bands at 30 k-points) to 84 s (bands at 320 k-points) on 16 vCPUs (AMD EPYC), summing to 5.5 min.", "BoltzTraP2, band interpolation and Boltzmann transport (48 atoms, 12 bands, 486 irreducible k-points): 19 s on 4 vCPUs (AMD EPYC).", "Together these used 88 vCPU-minutes."]}}